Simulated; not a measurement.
{"material": "amorphous Ti₂Y₂O₇ on Ge", "family": "amorphous insulators on silicon, germanium and other cubic channels", "design": {"channel": "Ge", "host": "Ti", "guest": "Y", "share": 0.5, "nitrogen": 0}, "what": "one cell of amorphous Ti₂Y₂O₇", "formula": "Ti18Y18O63", "method": "Quenched from the melt with the learned potential PET-MAD, which also gave the vibrations, and relaxed with its cell in r²SCAN (our DFT code). The gap with vibrations is from one snapshot, so its difference from the gap at rest is noisy. A gap is at Γ. It passes over one filled level for every 20 anions, and up to as many empty ones that are spread over fewer than ten atoms. The optical permittivity is from r²SCAN in VASP.", "check_against_measurements": {"summary": "This method failed its check, against internal photoemission from one group on 12 channels and photoemission from seven groups on silicon. Between channels, a change in the insulator's conduction edge over the channel's valence edge was 0.68 eV off (root mean square), where 0.5 was allowed and predicting no change gives 0.70. A change of insulator was 0.69 eV off for electrons, against 0.64, and 0.87 for holes, against 0.92. Without silica, both were about twice as far off as predicting no change. Against internal photoemission, the conduction edges of insulators other than silica lay 0.5 eV too low on silicon, on average, and 0.5 eV too high on germanium. Barriers for holes were 0.7 eV too high on average, and Al₂O₃'s and HfO₂'s on silicon 0.9 to 2.3 eV too high. Nine of the alloy channels weren't compared, SiGe among them. The channel's gap, which the barrier for electrons subtracts, is unchecked, as are the density, the permittivity and the bonds.", "properties": {}}, "caveats": ["By our own rule, a cell is partly crystallised if its cations' strongest Bragg peak is over half a perfect crystal's. Glassy ones have 0.15 to 0.4 of it, and some lie between.", "The hybrid's gaps of these glasses can miss those of real films by about 2 eV either way. Silica's is 9.9 eV against a measured 8.9 (Afanas'ev and Stesmans, 2000)."], "quench_ps": 13.8, "partly_crystallised": false, "density_g_cm3": 4.357, "optical_permittivity_zz": 4.173, "gap_ev": {"r2scan": 3.567, "hse06": 4.796, "dielectric_dependent_pbe0": 5.466, "dielectric_dependent_pbe0_with_vibrations": 5.253}, "cations": {"Ti": {"anions_around": 5.389, "median_bond_angstrom": 1.904}, "Y": {"anions_around": 7.111, "median_bond_angstrom": 2.317}}, "largest_force_left_ev_angstrom": 0.048, "structure_from_learned_potential": {"lattice_angstrom": [[11.065, 0.0, 0.0], [0.0, 11.065, 0.0], [0.0, 0.0, 11.065]], "sites_fractional": [["Ti", 0.9626, 0.1996, 0.6231], ["Ti", 0.7191, 0.6002, 0.6494], ["Ti", 0.7292, 0.7419, 0.918], ["Y", 0.901, 0.8822, 0.1778], ["Y", 0.7668, 0.6788, 0.3898], ["O", 0.5203, 0.5247, 0.9588], ["O", 0.3258, 0.3938, 0.9662], ["Ti", 0.4441, 0.3075, 0.0885], ["O", 0.0693, 0.7391, 0.3809], ["O", 0.3233, 0.0477, 0.6727], ["O", 0.0715, 0.0124, 0.2129], ["O", 0.5718, 0.6174, 0.3213], ["O", 0.3816, 0.961, 0.1475], ["Ti", 0.9226, 0.3516, 0.1001], ["O", 0.2898, 0.8054, 0.6705], ["O", 0.546, 0.5262, 0.6531], ["O", 0.8139, 0.6103, 0.9427], ["O", 0.8317, 0.452, 0.2113], ["Y", 0.1608, 0.9635, 0.7774], ["O", 0.2543, 0.1411, 0.0192], ["Y", 0.3094, 0.3646, 0.3302], ["O", 0.8571, 0.6826, 0.5912], ["Ti", 0.9027, 0.9995, 0.8734], ["O", 0.8061, 0.1347, 0.8817], ["Y", 0.0161, 0.6577, 0.9469], ["O", 0.1877, 0.5318, 0.3296], ["Y", 0.4713, 0.7201, 0.667], ["Y", 0.007, 0.5961, 0.2378], ["O", 0.3122, 0.7646, 0.3151], ["O", 0.6351, 0.3204, 0.7925], ["O", 0.3007, 0.9218, 0.9252], ["O", 0.4188, 0.2193, 0.2235], ["O", 0.4434, 0.2565, 0.6483], ["O", 0.794, 0.2133, 0.6553], ["O", 0.3945, 0.4632, 0.1698], ["Y", 0.7816, 0.084, 0.3621], ["Y", 0.118, 0.1185, 0.3952], ["O", 0.803, 0.4795, 0.7232], ["O", 0.3454, 0.5984, 0.7788], ["O", 0.6547, 0.7205, 0.7703], ["Y", 0.9824, 0.4956, 0.6159], ["O", 0.8392, 0.6974, 0.2112], ["O", 0.7474, 0.2803, 0.4018], ["O", 0.2518, 0.3427, 0.7398], ["Ti", 0.5438, 0.5274, 0.4708], ["Ti", 0.2066, 0.6627, 0.4208], ["Y", 0.4455, 0.4088, 0.7907], ["O", 0.4785, 0.1852, 0.9692], ["Ti", 0.2013, 0.6624, 0.7337], ["O", 0.6046, 0.099, 0.4449], ["O", 0.4865, 0.3824, 0.4345], ["Ti", 0.3867, 0.0373, 0.9985], ["O", 0.8037, 0.3507, 0.9848], ["O", 0.56, 0.9643, 0.0014], ["O", 0.7091, 0.4979, 0.4975], ["O", 0.1142, 0.1456, 0.6695], ["O", 0.4185, 0.7232, 0.0881], ["Y", 0.9567, 0.8683, 0.5369], ["Y", 0.4637, 0.0466, 0.3234], ["Y", 0.6179, 0.2624, 0.5591], ["O", 0.8367, 0.8816, 0.3792], ["O", 0.0284, 0.2452, 0.021], ["O", 0.2988, 0.0401, 0.4143], ["O", 0.981, 0.3189, 0.5071], ["O", 0.1014, 0.7746, 0.8128], ["Ti", 0.3039, 0.9407, 0.551], ["Y", 0.2401, 0.8121, 0.1092], ["Ti", 0.8738, 0.3672, 0.3642], ["O", 0.0496, 0.7614, 0.1138], ["O", 0.0856, 0.5409, 0.7966], ["O", 0.4503, 0.8693, 0.498], ["O", 0.9733, 0.3201, 0.7551], ["O", 0.9395, 0.2576, 0.2544], ["O", 0.1484, 0.6166, 0.5794], ["O", 0.3916, 0.6284, 0.4854], ["O", 0.2355, 0.266, 0.4848], ["O", 0.8444, 0.8592, 0.9532], ["O", 0.177, 0.2326, 0.2379], ["Ti", 0.3694, 0.5544, 0.0321], ["Ti", 0.4668, 0.7494, 0.3789], ["Ti", 0.7929, 0.3102, 0.8002], ["Y", 0.1324, 0.3672, 0.8906], ["O", 0.557, 0.8626, 0.2742], ["O", 0.9415, 0.0795, 0.4895], ["O", 0.2206, 0.6285, 0.0134], ["O", 0.0223, 0.4791, 0.0603], ["O", 0.9442, 0.965, 0.7215], ["O", 0.045, 0.0155, 0.9438], ["Ti", 0.1209, 0.141, 0.1142], ["Ti", 0.2825, 0.2213, 0.6355], ["O", 0.9285, 0.5267, 0.4101], ["Ti", 0.5308, 0.8403, 0.1108], ["O", 0.1389, 0.9296, 0.5428], ["Y", 0.6737, 0.1504, 0.0255], ["Y", 0.6804, 0.5129, 0.0812], ["O", 0.6165, 0.7085, 0.5267], ["O", 0.768, 0.0462, 0.1676], ["O", 0.6044, 0.3267, 0.1095], ["O", 0.646, 0.7295, 0.0574]]}, "structure_after_r2scan": {"lattice_angstrom": [[11.285, 0.141, -0.453], [0.141, 10.822, 0.39], [-0.453, 0.39, 10.863]], "sites_fractional": [["Ti", 0.9604, 0.1782, 0.6348], ["Ti", 0.7183, 0.5956, 0.6535], ["Ti", 0.7393, 0.7448, 0.9156], ["Y", 0.9229, 0.88, 0.2026], ["Y", 0.7596, 0.6827, 0.3908], ["O", 0.52, 0.4963, 0.969], ["O", 0.3162, 0.4058, 0.965], ["Ti", 0.4603, 0.3351, 0.0913], ["O", 0.0581, 0.7492, 0.3722], ["O", 0.3286, 0.0477, 0.6842], ["O", 0.0779, 0.0134, 0.2321], ["O", 0.5554, 0.6278, 0.3242], ["O", 0.3115, 0.014, 0.1457], ["Ti", 0.9458, 0.3327, 0.1085], ["O", 0.2929, 0.8048, 0.6829], ["O", 0.5497, 0.5183, 0.6624], ["O", 0.8262, 0.6083, 0.9439], ["O", 0.8475, 0.4471, 0.2039], ["Y", 0.1704, 0.9667, 0.7774], ["O", 0.2303, 0.1577, 0.9573], ["Y", 0.3068, 0.3737, 0.3155], ["O", 0.8548, 0.6746, 0.5987], ["Ti", 0.9291, 0.0044, 0.8954], ["O", 0.8168, 0.1251, 0.8985], ["Y", 0.0206, 0.6574, 0.933], ["O", 0.1819, 0.5423, 0.3272], ["Y", 0.47, 0.7126, 0.6707], ["Y", 0.9948, 0.5888, 0.2366], ["O", 0.2988, 0.7753, 0.3058], ["O", 0.6431, 0.2973, 0.8249], ["O", 0.3124, 0.9285, 0.925], ["O", 0.421, 0.2355, 0.2204], ["O", 0.4483, 0.2553, 0.6428], ["O", 0.7881, 0.214, 0.6571], ["O", 0.3895, 0.4829, 0.1587], ["Y", 0.7734, 0.0771, 0.3584], ["Y", 0.1037, 0.1404, 0.4055], ["O", 0.8093, 0.4669, 0.7339], ["O", 0.3557, 0.5904, 0.7943], ["O", 0.658, 0.7186, 0.7689], ["Y", 0.9815, 0.4881, 0.6196], ["O", 0.8326, 0.7066, 0.2143], ["O", 0.7415, 0.2799, 0.3934], ["O", 0.2581, 0.3323, 0.7394], ["Ti", 0.5389, 0.5271, 0.4763], ["Ti", 0.2009, 0.6721, 0.4161], ["Y", 0.4496, 0.386, 0.7974], ["O", 0.4659, 0.2125, 0.9672], ["Ti", 0.2025, 0.6601, 0.7393], ["O", 0.6005, 0.0911, 0.4346], ["O", 0.4843, 0.3851, 0.4271], ["Ti", 0.3672, 0.0643, 0.9928], ["O", 0.8192, 0.3416, 0.9911], ["O", 0.5377, 0.9793, 0.0256], ["O", 0.7025, 0.4949, 0.507], ["O", 0.1235, 0.1473, 0.6432], ["O", 0.4138, 0.7356, 0.0782], ["Y", 0.9712, 0.8571, 0.5502], ["Y", 0.4441, 0.0498, 0.3223], ["Y", 0.6133, 0.2483, 0.5453], ["O", 0.837, 0.8749, 0.3915], ["O", 0.0267, 0.2145, 0.03], ["O", 0.3016, 0.0799, 0.4337], ["O", 0.9722, 0.3121, 0.5153], ["O", 0.0792, 0.7802, 0.7664], ["Ti", 0.3042, 0.9512, 0.5558], ["Y", 0.2292, 0.823, 0.0954], ["Ti", 0.8696, 0.3628, 0.3692], ["O", 0.0513, 0.7441, 0.111], ["O", 0.0895, 0.5328, 0.7959], ["O", 0.4376, 0.8743, 0.4962], ["O", 0.9795, 0.2929, 0.7655], ["O", 0.9507, 0.2488, 0.2777], ["O", 0.1509, 0.6202, 0.5802], ["O", 0.3863, 0.6297, 0.4882], ["O", 0.2228, 0.3, 0.4774], ["O", 0.8568, 0.8578, 0.9364], ["O", 0.1842, 0.2334, 0.226], ["Ti", 0.3634, 0.5661, 0.9985], ["Ti", 0.4559, 0.7541, 0.3778], ["Ti", 0.7977, 0.2964, 0.8039], ["Y", 0.1388, 0.341, 0.8945], ["O", 0.5351, 0.871, 0.2685], ["O", 0.9328, 0.0709, 0.4957], ["O", 0.2209, 0.6621, 0.964], ["O", 0.0371, 0.4652, 0.0656], ["O", 0.9618, 0.0058, 0.7363], ["O", 0.0761, 0.9725, 0.9762], ["Ti", 0.1496, 0.1168, 0.1218], ["Ti", 0.2868, 0.227, 0.6253], ["O", 0.9145, 0.5277, 0.4145], ["Ti", 0.5396, 0.8263, 0.1064], ["O", 0.1429, 0.9363, 0.5311], ["Y", 0.668, 0.1526, 0.0162], ["Y", 0.701, 0.4906, 0.0603], ["O", 0.609, 0.709, 0.5279], ["O", 0.7806, 0.0376, 0.1648], ["O", 0.6226, 0.313, 0.1231], ["O", 0.6449, 0.7199, 0.0409]]}, "run_times": ["r²SCAN and HSE06 on the channel's crystal in our DFT code (8 atoms): 44 s on 16 vCPUs (Intel Xeon).", "melt, quench and vibrations of the glass with PET-MAD, 6 runs (99 atoms): 2,020 to 2,360 s each on 4 vCPUs (AMD EPYC).", "r²SCAN relaxation of the glass in our DFT code, 6 runs (99 atoms): 101 to 805 s each on 16 vCPUs (AMD EPYC, Intel Xeon).", "levels of the glass in our DFT code, once with HSE06 and twice with dielectric-dependent PBE0, 6 runs (99 atoms): 215 to 1,195 s each on 16 vCPUs (AMD EPYC, Intel Xeon).", "melt and quench of the insulator on the channel with PET-MAD, 10 runs (225 atoms): 624 to 1,137 s each on 16 vCPUs (AMD EPYC, Intel Xeon).", "r²SCAN relaxation of the stack in our DFT code, 10 runs (225 atoms): 252 to 705 s each on 16 vCPUs (AMD EPYC, Intel Xeon)."]}